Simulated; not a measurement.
{"formula": "Ca5Ge2As", "space_group": "I4/mcm", "property": "Bader charges", "method": {"name": "r²SCAN, with Bader's analysis of the density", "program": "our DFT code", "known_error": "In our tests on over 100 crystals, our DFT code's and VASP's mean charges of an element differed by 0.01 e in the median, and by about 0.3 e at most, in perchlorates, where our DFT code's match a calculation with all the electrons."}, "notes": ["A Bader charge is not an oxidation state: in a salt it's usually smaller, and in an alloy it also counts how the atoms share the space.", "Our own script averages the atoms' charges, and gives any maximum of the density on a bond between two like atoms of a non-metal or metalloid to those atoms.", "The remaining notes are on the crystal's structure and ground state.", "r²SCAN can choose the wrong magnetic order, or give one to a crystal that really has none."], "values": {"mean_charges_e": {"Ca": 1.31, "Ge": -1.96, "As": -2.24}, "mean_basin_volumes_Å3": {"Ca": 16.2, "Ge": 38.3, "As": 48.2}, "electrons_outside_the_atoms_per_formula_unit": 0.37}, "structure": {"cell": {"a": 7.681, "c": 14.415}, "sites": [["Ca", "4c", 0, 0, 0], ["Ca", "16l", 0.1712, 0.6712, 0.1436], ["Ge", "8h", 0.3802, 0.8802, 0], ["As", "4a", 0, 0, 0.25]], "relaxed_in": "r²SCAN", "starting_structure": "a calculated one from the Alexandria database"}, "ground_state": {"method": "r²SCAN", "program": "our DFT code", "energy_above_hull_meV_per_atom": 17, "magnetic_order": "antiferromagnetic"}, "notes_on_the_results": {"notes": ["The density has maxima away from the nuclei, whose 0.37 electrons per formula unit belong to no atom.", "The basins leave out 3% of the cell, where the density is under 0.001 electrons per bohr³ or belongs to no atom.", "The remaining notes are on the crystal's structure and ground state.", "Each spin is spread over several atoms or lies between them. The spin density's absolute value adds up to 0.84 μB per formula unit, and the moments within atomic spheres, without their signs, to 0.16. The state that counts as parallel spins has a net moment of 0.97 μB per formula unit."]}, "run_times": {"this_property": ["Our DFT code, r²SCAN single point with Bader charges (32 atoms, 128 k-points, spin-polarised): 3.7 min on 16 vCPUs (Intel Xeon)."]}}